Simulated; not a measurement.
{"formula": "SbOF", "space_group": "Pbca", "property": "Mössbauer parameters", "of": {"nucleus": "121Sb"}, "method": {"name": "r²SCAN+rVV10", "program": "dft", "known_error": "In our tests its isomer shifts missed 16 measured ones by 0.5 mm/s on average, and its quadrupole couplings missed 83 measured ones of various elements, three of them Sb's, by 10% in the median."}, "notes": ["The parameters are for atoms at rest. Velocities are for the γ ray of 37.13 keV. The coupling is eQVzz, for the ground level's tabulated quadrupole moment Q of −543 mb (Stone, IAEA, INDC(NDS)-0833, 2021). A site's number counts its element's sites in the structure's order.", "The isomer shift is against InSb, from the density at the nucleus by a straight line that is fitted to the measured shifts of 16 sites. In our tests that line put InSb itself at +0.47 mm/s, and not at zero. How well it ranks similar crystals hasn't been tested.", "Spin–orbit coupling is left out, which can move the gradients at and beside Sb. In our tests it moved some heavy elements' by next to nothing, and Bi's in Bi₂Se₃ by over half.", "The remaining notes are on the crystal's structure and ground state.", "The gap in r²SCAN+rVV10 is typically 20 to 30% too narrow, by our tests."], "structure": {"cell": {"a": 5.447, "b": 12.181, "c": 11.657}, "sites": [["Sb", "8c", 0.1826, 0.2104, 0.1452], ["Sb", "8c", 0.2215, 0.5079, 0.3871], ["O", "8c", 0.0702, 0.0858, 0.0463], ["O", "8c", 0.1276, 0.6247, 0.2631], ["F", "8c", -0.0037, 0.6911, 0.0535], ["F", "8c", -0.0009, 0.091, 0.8031]], "relaxed_in": "r²SCAN+rVV10", "starting_structure": "a calculated one from the Materials Project"}, "values": {"sites": {"Sb1": {"isomer_shift_mm_per_s": -4.92, "quadrupole_coupling_mm_per_s": 16.06, "Vzz_1e21_V_per_m2": -36.6, "asymmetry": 0.37, "Vzz_axis": "at 46° to its shortest bond (to O)"}, "Sb2": {"isomer_shift_mm_per_s": -5.27, "quadrupole_coupling_mm_per_s": 17.54, "Vzz_1e21_V_per_m2": -40.0, "asymmetry": 0.07, "Vzz_axis": "at 61° to its shortest bond (to F)"}}, "mean_isomer_shift_mm_per_s": -5.09}, "ground_state": {"method": "r²SCAN+rVV10", "program": "dft", "energy_above_hull_meV_per_atom": 0, "magnetic_order": "none"}, "notes_on_the_results": {"notes": ["By Löwdin's projections, Sb1's valence shell holds 1.73 s and 1.77 p electrons, of which the p orbital along the axis of Vzz holds 0.81 electrons, and the two across it 0.48 each on average; Sb2's valence shell holds 1.74 s and 1.74 p electrons, of which the p orbital along the axis of Vzz holds 0.78 electrons, and the two across it 0.48 each on average. These counts move charge from anions to cations, so they compare only between sites with like neighbours, and to about 0.03 electron. In our tests such counts followed large changes of a gradient, but not always those of about 10%. In a few test crystals an s electron was worth about −19 mm/s of shift, and a p electron +1."]}, "run_times": {"this_property": ["r²SCAN+rVV10 single point with electric field gradients (48 atoms, 60 k-points): 31 s on 16 vCPUs (AMD EPYC).", "r²SCAN+rVV10 single point (48 atoms, 60 k-points): 49 s on 16 vCPUs (AMD EPYC).", "Together these used 21 vCPU-minutes."]}}